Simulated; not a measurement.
{"formula": "Bi2TeO6", "space_group": "Cmce", "property": "orbital make-up of the electronic states", "method": {"name": "r²SCAN, with Löwdin's projections of the states", "program": "our DFT code", "known_error": "In our tests on 61 crystals, our DFT code and VASP agreed within 0.05 eV on a centre and 1 point on a share nine times in ten, but another choice of orbitals often changes a share by 10 to 60% of itself, and typically moves a centre by 0.1 eV, or by 0.3 for an early metal's d and 0.7 for a metal's p."}, "notes": ["Our DFT code projects the states on free atoms' orbitals, made orthogonal by Löwdin's method, and our own script averages over energy, so counts and shares are approximate.", "A shell's centre is the mean energy of the middle 80% of its filled states, over all its element's atoms, and its marks are the means around their 10% and 90% points. Its count includes its share of the bonds, so a formally empty shell has one too.", "What a shell has below the lowest energy that is counted, as in the 2s bands of N, O and F, is left out, so its count can be short.", "Energies are from the valence-band top, and states are counted down to −12 eV, or −17 for Bi 6s and Te 5s. A shell may have gaps between its marks, so its centre is a mean and needn't be a level. Weight in a distant band can pull a mark far out, and the centre too.", "The shares of the highest filled and the lowest empty state are means over any states that are degenerate with them. Those within 0.3 eV can differ, since a flatter band nearby can outweigh that state.", "The rest of the states lies in shells that aren't named, such as most elements' outer s, or in no orbital, as between the atoms.", "These states are calculated without spin–orbit coupling, which would split Bi 6p and Te 5p.", "The remaining notes are on the crystal's structure and ground state.", "A real form can lie above another if it is made at high pressure or temperature. DFT can also misrank two forms, as r²SCAN puts rutile above anatase, and hcp Co above bcc."], "structure": {"cell": {"a": 5.387, "b": 16.665, "c": 5.386}, "sites": [["Bi", "8f", 0, 0.1729, 0.4869], ["Te", "4a", 0, 0, 0], ["O", "8e", 0.25, 0.2483, 0.25], ["O", "8e", 0.25, 0.4721, 0.25], ["O", "8f", 0, 0.1094, 0.0778]], "relaxed_in": "r²SCAN", "starting_structure": "a calculated one from the Materials Project"}, "values": {"filled_shells": {"Bi 6s": {"electrons_per_atom": 1.8, "centre_eV": -7.88, "lower_mark_eV": -9.9, "upper_mark_eV": -0.7}, "Bi 6p": {"electrons_per_atom": 1.3, "centre_eV": -3.42, "lower_mark_eV": -5.2, "upper_mark_eV": -1.2}, "Te 5s": {"electrons_per_atom": 0.7, "centre_eV": -9.91, "lower_mark_eV": -11.6, "upper_mark_eV": -5.4}, "Te 5p": {"electrons_per_atom": 1.3, "centre_eV": -5.95, "lower_mark_eV": -9.0, "upper_mark_eV": -3.2}, "O 2p": {"electrons_per_atom": 5.0, "centre_eV": -2.55, "lower_mark_eV": -6.5, "upper_mark_eV": -0.7}}, "shares_within_0.3_eV_of_the_valence_band_top_percent": {"O 2p": 78, "Bi 6s": 14, "Bi 6p": 5, "the rest": 2}, "shares_within_0.3_eV_of_the_conduction_band_bottom_percent": {"O 2p": 47, "Te 5s": 30, "Bi 6p": 9, "Bi 6s": 1, "the rest": 12}, "shares_of_the_highest_filled_state_percent": {"O 2p": 80, "Bi 6s": 12, "Bi 6p": 6, "the rest": 2}, "shares_of_the_lowest_empty_state_percent": {"O 2p": 43, "Te 5s": 29, "Bi 6p": 13, "Bi 6s": 2, "the rest": 13}}, "ground_state": {"method": "r²SCAN", "program": "our DFT code", "energy_above_hull_meV_per_atom": 8, "magnetic_order": "none"}, "notes_on_the_results": {"notes": ["The remaining notes are on the crystal's structure and ground state.", "The crystal lies 8 meV per atom above another structure of this formula, one from our own calculations in space group P2_1/c.", "Without spin–orbit coupling, a wide gap in r²SCAN of an oxide of Bi is typically within about 10% of the measured edge of absorption."]}, "run_times": {"this_property": ["Our DFT code, r²SCAN single point with density of states (18 atoms, 5×5×5 k-mesh, 11×11×11 k-mesh for the density of states): 42 s on 16 vCPUs (AMD EPYC)."]}}